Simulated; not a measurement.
{"material": "Na(110) on BN(0001) (layered boron nitride structure)", "family": "metal films on covalent crystals", "design": {"metal": "Na(110)", "substrate": "hBN(0001)"}, "interface": "Na(110) on BN(0001) (layered boron nitride structure)", "metal_structure": "bcc", "model": "A clean film on a clean face, at 0 K. It is strained to a common cell with at least six of its atoms to a layer, and never to a smaller one or a multiple of that, even where the two lattices match, so it usually meets the face at many different sites. The work of adhesion is the work to part them, or twice the metal's surface energy if that is less. The contact angle follows from it by the Young–Dupré equation.", "method": "r²SCAN+rVV10 with PAW at 450 eV, in the DFT code. The learned potential PET-MAD searched for the face's reconstruction and the film's placing, and DFT relaxed the lowest that it found, with the ceramic's lower half held and the film's outer layers rigid. There is no dipole correction. Each material's crystal and surface energy, and an insulator's band edges, were calculated once beforehand, and aren't among this design's timed runs.", "check_against_measurements": {"summary": "This method failed its check. The work of adhesion was compared with published wetting, mostly read at second hand. Nearly all is of liquid drops, whose works were divided by 0.78, the median ratio of the liquids' measured tensions to the calculated surface energies. On 27 pairs, changes were 0.65 J/m² off, where 0.45 was allowed and predicting none gives 0.61, and the values were 0.7 J/m² too high on average, perhaps because the measured faces were oxidised. Changes of metal on one crystal were 0.44 off, against 0.70, and changes of crystal 0.92, against 0.36. The angle was not scored, and the height and the barrier are unchecked. Only six of the listed crystals were compared, and no film of Sb, Bi or a compound.", "properties": {}}, "caution": "Some of these results are doubtful; see the notes after them.", "work_of_adhesion_J_per_m2": 0.16, "work_to_part_J_per_m2": 0.16, "work_to_part_before_sides_relax_J_per_m2": 0.17, "work_to_part_by_PET_MAD_J_per_m2": 0.06, "given_back_as_sides_relax_J_per_m2": {"film": 0.0, "ceramic": 0.0}, "contact_angle_degrees": 112, "metal_surface_energy_J_per_m2": 0.26, "ceramic_surface_energy_mean_of_both_faces_J_per_m2": 0.2, "first_layer_above_highest_ceramic_atom_angstrom": 4.08, "first_layer_to_nearest_ceramic_atom": {"Na–B": {"least_angstrom": 4.14, "mean_angstrom": 4.18, "film_atoms": 6, "film_atoms_near_the_least": 6, "near_means_within_angstrom": 0.35}, "Na–N": {"least_angstrom": 4.07, "mean_angstrom": 4.19, "film_atoms": 6, "film_atoms_near_the_least": 6, "near_means_within_angstrom": 0.35}}, "in_the_top_angstrom_of_a_cell_of_the_bare_face": "1 N and 1 B", "area_angstrom2": 70.4, "film_principal_strains": [0.0011, -0.0646], "angle_as_laid_between_film_shortest_in_plane_bond_and_face_shortest_repeat_degrees": 12.2, "k_mesh": [4, 3, 1], "electron_barrier_with_HSE06_edges_eV": 1.83, "ceramic_HSE06_gap_on_its_mesh_eV": 5.73, "barrier_range_over_the_middle_atoms_eV": 0.04, "barrier_definition": "The bulk's HSE06 conduction edge, lined up on the electrostatic potential at the slab's middle atoms, less the slab's r²SCAN+rVV10 Fermi level. The range is the span of those atoms' line-ups. That span is between single sites of a thin, relaxed slab, and isn't the mean's error. In 173 test designs the innermost atoms alone moved the mean by at most about 0.25 eV.", "bulk_HSE06_and_r2SCAN_edges_seconds_on_16_CPUs": 17, "structure_relaxed_by_PET_MAD": {"cell_angstrom": [[-1.25, 6.497, 0.0], [-10.002, -4.331, 0.0], [0.0, 0.0, 34.037]], "elements": ["B", "B", "B", "B", "B", "B", "B", "B", "B", "B", "B", "B", "B", "N", "N", "N", "N", "N", "N", "N", "N", "N", "N", "N", "N", "N", "B", "B", "B", "B", "B", "B", "B", "B", "B", "B", "B", "B", "B", "N", "N", "N", "N", "N", "N", "N", "N", "N", "N", "N", "N", "N", "B", "B", "B", "B", "B", "B", "B", "B", "B", "B", "B", "B", "B", "N", "N", "N", "N", "N", "N", "N", "N", "N", "N", "N", "N", "N", "B", "B", "B", "B", "B", "B", "B", "B", "B", "B", "B", "B", "B", "N", "N", "N", "N", "N", "N", "N", "N", "N", "N", "N", "N", "N", "Na", "Na", "Na", "Na", "Na", "Na", "Na", "Na", "Na", "Na", "Na", "Na", "Na", "Na", "Na", "Na", "Na", "Na", "Na", "Na", "Na", "Na", "Na", "Na"], "positions_angstrom": [[-7.491, -1.439, 5.502], [-8.742, 0.726, 5.502], [-4.991, -1.439, 5.502], [-6.241, 0.726, 5.502], [-7.491, 2.892, 5.502], [-3.741, 0.726, 5.502], [-4.991, 2.892, 5.502], [-1.24, 0.726, 5.502], [-2.49, 2.892, 5.502], [-3.741, 5.057, 5.502], [-8.742, -3.605, 5.502], [-9.992, -1.439, 5.502], [-1.24, 5.057, 5.502], [-8.742, -0.718, 5.5], [-9.992, 1.448, 5.5], [-6.241, -0.718, 5.5], [-7.491, 1.448, 5.5], [-7.491, -2.883, 5.5], [-4.991, 1.448, 5.5], [-6.241, 3.614, 5.5], [-2.49, 1.448, 5.5], [-3.741, 3.614, 5.5], [-3.741, -0.718, 5.5], [-9.992, -2.883, 5.5], [-1.24, 3.614, 5.5], [-2.49, 5.779, 5.5], [-8.752, -0.722, 8.813], [-10.002, 1.444, 8.813], [-6.251, -0.722, 8.813], [-7.502, 1.444, 8.813], [-7.502, -2.887, 8.813], [-5.001, 1.444, 8.813], [-6.251, 3.609, 8.813], [-2.5, 1.444, 8.813], [-3.751, 3.609, 8.813], [-3.751, -0.722, 8.813], [-10.002, -2.887, 8.813], [-1.25, 3.609, 8.813], [-2.5, 5.775, 8.813], [-7.502, -1.444, 8.813], [-8.752, 0.722, 8.813], [-5.001, -1.444, 8.813], [-6.251, 0.722, 8.813], [-7.502, 2.887, 8.813], [-3.751, 0.722, 8.813], [-5.001, 2.887, 8.813], [-1.25, 0.722, 8.813], [-2.5, 2.887, 8.813], [-3.751, 5.053, 8.813], [-8.752, -3.609, 8.813], [-10.002, -1.444, 8.813], [-1.25, 5.053, 8.813], [-7.5, -1.435, 12.413], [-8.75, 0.731, 12.41], [-5.0, -1.435, 12.413], [-6.25, 0.731, 12.413], [-7.5, 2.896, 12.415], [-3.75, 0.731, 12.413], [-5.0, 2.896, 12.412], [-1.249, 0.731, 12.416], [-2.499, 2.896, 12.413], [-3.75, 5.062, 12.41], [-8.75, -3.6, 12.416], [-10.001, -1.435, 12.413], [-1.249, 5.062, 12.411], [-8.751, -0.713, 12.411], [-10.001, 1.453, 12.415], [-6.25, -0.713, 12.416], [-7.501, 1.453, 12.415], [-7.5, -2.878, 12.418], [-5.0, 1.453, 12.415], [-6.25, 3.618, 12.417], [-2.5, 1.453, 12.419], [-3.75, 3.618, 12.411], [-3.75, -0.713, 12.412], [-10.001, -2.878, 12.422], [-1.249, 3.618, 12.414], [-2.5, 5.784, 12.415], [-8.736, -0.704, 15.966], [-9.986, 1.46, 15.968], [-6.235, -0.704, 15.978], [-7.486, 1.461, 15.977], [-7.485, -2.87, 15.973], [-4.986, 1.462, 15.985], [-6.235, 3.627, 15.988], [-2.484, 1.461, 15.982], [-3.735, 3.626, 15.986], [-3.735, -0.704, 15.991], [-9.986, -2.869, 15.966], [-1.234, 3.627, 15.973], [-2.483, 5.793, 15.981], [-7.485, -1.426, 15.978], [-8.735, 0.739, 15.975], [-4.984, -1.425, 15.997], [-6.235, 0.739, 15.985], [-7.486, 2.905, 15.992], [-3.734, 0.74, 15.997], [-4.985, 2.905, 15.991], [-1.233, 0.74, 15.982], [-2.484, 2.905, 15.989], [-3.734, 5.07, 16.001], [-8.736, -3.591, 15.973], [-9.986, -1.426, 15.968], [-1.234, 5.071, 15.98], [-10.216, 2.215, 19.544], [-9.184, 6.188, 19.696], [-13.56, 0.772, 19.612], [-12.521, 4.746, 19.636], [-16.889, -0.653, 19.575], [-15.854, 3.294, 19.561], [-9.723, 4.174, 22.558], [-7.391, 1.696, 22.562], [-13.046, 2.744, 22.555], [-10.731, 0.246, 22.552], [-16.377, 1.308, 22.545], [-14.068, -1.219, 22.54], [-10.187, 2.183, 25.56], [-9.145, 6.153, 25.56], [-13.521, 0.739, 25.56], [-12.479, 4.71, 25.56], [-16.855, -0.704, 25.56], [-15.813, 3.266, 25.56], [-9.666, 4.168, 28.537], [-7.374, 1.642, 28.537], [-13.0, 2.724, 28.537], [-10.708, 0.198, 28.537], [-16.334, 1.281, 28.537], [-14.042, -1.246, 28.537]]}, "structure_relaxed_by_DFT": {"cell_angstrom": [[-1.25, 6.497, 0.0], [-10.002, -4.331, 0.0], [0.0, 0.0, 34.037]], "elements": ["B", "B", "B", "B", "B", "B", "B", "B", "B", "B", "B", "B", "B", "N", "N", "N", "N", "N", "N", "N", "N", "N", "N", "N", "N", "N", "B", "B", "B", "B", "B", "B", "B", "B", "B", "B", "B", "B", "B", "N", "N", "N", "N", "N", "N", "N", "N", "N", "N", "N", "N", "N", "B", "B", "B", "B", "B", "B", "B", "B", "B", "B", "B", "B", "B", "N", "N", "N", "N", "N", "N", "N", "N", "N", "N", "N", "N", "N", "B", "B", "B", "B", "B", "B", "B", "B", "B", "B", "B", "B", "B", "N", "N", "N", "N", "N", "N", "N", "N", "N", "N", "N", "N", "N", "Na", "Na", "Na", "Na", "Na", "Na", "Na", "Na", "Na", "Na", "Na", "Na", "Na", "Na", "Na", "Na", "Na", "Na", "Na", "Na", "Na", "Na", "Na", "Na"], "positions_angstrom": [[-7.491, -1.439, 5.502], [-8.742, 0.726, 5.502], [-4.991, -1.439, 5.502], [-6.241, 0.726, 5.502], [-7.491, 2.892, 5.502], [-3.741, 0.726, 5.502], [-4.991, 2.892, 5.502], [-1.24, 0.726, 5.502], [-2.49, 2.892, 5.502], [-3.741, 5.057, 5.502], [-8.742, -3.605, 5.502], [-9.992, -1.439, 5.502], [-1.24, 5.057, 5.502], [-8.742, -0.718, 5.5], [-9.992, 1.448, 5.5], [-6.241, -0.718, 5.5], [-7.491, 1.448, 5.5], [-7.491, -2.883, 5.5], [-4.991, 1.448, 5.5], [-6.241, 3.614, 5.5], [-2.49, 1.448, 5.5], [-3.741, 3.614, 5.5], [-3.741, -0.718, 5.5], [-9.992, -2.883, 5.5], [-1.24, 3.614, 5.5], [-2.49, 5.779, 5.5], [-8.752, -0.722, 8.813], [-10.002, 1.444, 8.813], [-6.251, -0.722, 8.813], [-7.502, 1.444, 8.813], [-7.502, -2.887, 8.813], [-5.001, 1.444, 8.813], [-6.251, 3.609, 8.813], [-2.5, 1.444, 8.813], [-3.751, 3.609, 8.813], [-3.751, -0.722, 8.813], [-10.002, -2.887, 8.813], [-1.25, 3.609, 8.813], [-2.5, 5.775, 8.813], [-7.502, -1.444, 8.813], [-8.752, 0.722, 8.813], [-5.001, -1.444, 8.813], [-6.251, 0.722, 8.813], [-7.502, 2.887, 8.813], [-3.751, 0.722, 8.813], [-5.001, 2.887, 8.813], [-1.25, 0.722, 8.813], [-2.5, 2.887, 8.813], [-3.751, 5.053, 8.813], [-8.752, -3.609, 8.813], [-10.002, -1.444, 8.813], [-1.25, 5.053, 8.813], [-7.497, -1.435, 12.132], [-8.747, 0.731, 12.132], [-4.996, -1.435, 12.132], [-6.246, 0.73, 12.132], [-7.497, 2.896, 12.132], [-3.746, 0.731, 12.132], [-4.996, 2.896, 12.132], [-1.246, 0.731, 12.131], [-2.496, 2.896, 12.131], [-3.746, 5.062, 12.132], [-8.747, -3.6, 12.131], [-9.997, -1.435, 12.131], [-1.246, 5.062, 12.131], [-8.747, -0.713, 12.132], [-9.997, 1.452, 12.132], [-6.246, -0.713, 12.132], [-7.497, 1.452, 12.132], [-7.497, -2.879, 12.132], [-4.996, 1.452, 12.132], [-6.246, 3.618, 12.132], [-2.496, 1.452, 12.131], [-3.746, 3.618, 12.132], [-3.746, -0.713, 12.133], [-9.997, -2.879, 12.131], [-1.245, 3.618, 12.131], [-2.496, 5.783, 12.131], [-8.744, -0.708, 15.465], [-9.994, 1.457, 15.464], [-6.244, -0.708, 15.463], [-7.494, 1.458, 15.465], [-7.494, -2.874, 15.468], [-4.994, 1.458, 15.46], [-6.244, 3.623, 15.459], [-2.493, 1.457, 15.465], [-3.743, 3.622, 15.466], [-3.744, -0.708, 15.466], [-9.995, -2.874, 15.465], [-1.243, 3.623, 15.462], [-2.493, 5.789, 15.464], [-7.494, -1.43, 15.467], [-8.744, 0.735, 15.465], [-4.994, -1.43, 15.459], [-6.244, 0.736, 15.46], [-7.494, 2.901, 15.464], [-3.744, 0.736, 15.466], [-4.994, 2.901, 15.458], [-1.243, 0.736, 15.462], [-2.493, 2.901, 15.465], [-3.743, 5.066, 15.471], [-8.744, -3.596, 15.469], [-9.995, -1.43, 15.464], [-1.243, 5.067, 15.459], [-10.189, 2.225, 19.555], [-9.177, 6.168, 19.532], [-13.521, 0.774, 19.536], [-12.511, 4.717, 19.543], [-16.858, -0.67, 19.566], [-15.843, 3.275, 19.565], [-9.681, 4.193, 22.569], [-7.391, 1.661, 22.562], [-13.017, 2.747, 22.566], [-10.724, 0.22, 22.556], [-16.35, 1.303, 22.578], [-14.057, -1.218, 22.562], [-10.191, 2.202, 25.597], [-9.149, 6.173, 25.597], [-13.525, 0.759, 25.597], [-12.483, 4.729, 25.597], [-16.859, -0.685, 25.597], [-15.817, 3.285, 25.597], [-9.67, 4.188, 28.573], [-7.378, 1.661, 28.573], [-13.004, 2.744, 28.573], [-10.712, 0.217, 28.573], [-16.338, 1.3, 28.573], [-14.046, -1.226, 28.573]]}, "notes_on_the_results": {"known_limit": "The work to part is the strained film's, while the metal's surface energy is the unstrained one. The contact angle, the cap on the work of adhesion and any interface energy therefore mix the two, and may be biased where the strain changes the film's area by over 5%, as it does in this cell. The size of that bias wasn't calculated. "}, "run_times": ["search of a film's placings with PET-MAD (128 atoms): 142 s on 16 vCPUs (AMD EPYC).", "r²SCAN+rVV10 relaxation of a slab, 5 runs (24 to 128 atoms): 20 to 333 s each on 16 vCPUs (Intel Xeon).", "r²SCAN+rVV10 levels of a slab (128 atoms): 43 s on 16 vCPUs (AMD EPYC)."]}